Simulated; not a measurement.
{"formula": "Lu2Ta2O7", "space_group": "Fd-3m", "property": "relaxed structure and formation energy", "method": {"name": "r²SCAN", "program": "dft", "known_error": "On oxides and halides in our tests, it missed measured formation enthalpies by 0.07 eV per atom and volumes by 1% on average. Its competing phases and elements may have used any of our builds. Put on one zero, their energies agreed within 0.13 meV per atom in nine of ten, but about one magnetic run in fifty ended in another state."}, "notes": ["A learned potential took the relaxation's first steps, and DFT finished it. No distortion of lower symmetry was looked for, except any that an order of spins or orbitals brings, so the crystal may be unstable against one.", "The values with spin–orbit coupling rest on a further run, with no atom moved. All the others leave it out.", "The hull is built from a list of measured and predicted phases of these elements, in the same method. Most of those were relaxed by a learned potential and then loosely by DFT, which in a few left the potential's cell as it was.", "In our tests the cohesive energies of 22 transition metals missed by 0.4 eV per atom on average, and a compound carries its elements' errors in proportion.", "A label such as O1 counts that element's sites, in the structure's order.", "The formation energy is relative to hcp Lu (ferromagnetic in r²SCAN, unlike the real metal; the moments lower that metal by about 25 meV per Lu atom), bcc Ta and O₂ molecules.", "Our list of phases has no other structure of this formula, so none was compared."], "caution": "Some of these results are doubtful; see the notes after them.", "values": {"formation_energy_eV_per_atom": -3.301, "energy_above_hull_meV_per_atom": 126, "cohesive_energy_eV_per_atom": 7.34, "band_gap_eV": 0.0, "states_at_fermi_level_per_eV_per_atom": 0.09, "unenhanced_sommerfeld_coefficient_mJ_per_K2_per_mol_of_atoms": 0.21, "density_g_per_cm3": 10.48, "volume_Å3_per_atom": 11.87, "magnetic_order": "none", "formation_energy_with_spin_orbit_eV_per_atom": -3.298, "band_gap_with_spin_orbit_eV": 0.0, "states_at_fermi_level_with_spin_orbit_per_eV_per_atom": 0.09, "dimensions_of_bonding": 3, "is_polar": false, "nearest_neighbours_Å": {"Ta–O": 2.05, "Lu–O": 2.2}, "neighbours": {"Lu": "8 O (2 at 2.20 and 6 at 2.36 Å) [LuO₈ cube]", "Ta": "6 O at 2.05 Å [TaO₆ octahedron, angles 77 to 103°]", "O1": "4 Lu at 2.20 Å", "O2": "2 Ta at 2.05 Å (122° apart) and 2 Lu at 2.36 Å"}, "shortest_distances_of_other_pairs_Å": {"Lu–Lu": 3.59, "Lu–Ta": 3.59, "Ta–Ta": 3.59}, "lowest_mixture_of_other_formulas": [{"formula": "LuTaO4", "space_group": "P2/c", "share_of_atoms": 0.873, "formation_energy_eV_per_atom": -3.525, "structure_is_from": "the Materials Project"}, {"formula": "Lu2O3", "space_group": "Ia-3", "share_of_atoms": 0.091, "formation_energy_eV_per_atom": -3.86, "structure_is_from": "the Materials Project"}, {"formula": "Ta", "space_group": "P-42_1m", "share_of_atoms": 0.036, "formation_energy_eV_per_atom": -0.01, "lies_below_the_elements_reference": true, "structure_is_from": "the Materials Project"}], "energy_above_that_mixture_meV_per_atom": 126}, "structure": {"origin_choice": 2, "cell": {"a": 10.145}, "sites": [["Lu", "16c", 0, 0, 0], ["Ta", "16d", 0.5, 0.5, 0.5], ["O", "8a", 0.125, 0.125, 0.125], ["O", "48f", 0.4015, 0.125, 0.125]], "relaxed_in": "r²SCAN", "before_relaxation": {"source": "a guess, made by putting other elements into another crystal's structure, and relaxing or resizing it with learned potentials", "space_group": "Fd-3m", "origin_choice": 2, "cell": {"a": 10.151}, "sites": [["Lu", "16c", 0, 0, 0], ["Ta", "16d", 0.5, 0.5, 0.5], ["O", "8a", 0.125, 0.125, 0.125], ["O", "48f", 0.4028, 0.125, 0.125]]}}, "notes_on_the_results": {"notes": ["The states at the Fermi level are averaged over about 0.1 eV. Its bands overlap so little that this average may be what gives it most of them, so they and the Sommerfeld coefficient are only rough.", "Through its 8 O, Lu shares edges with 6 Lu and 6 Ta. Through its 6 O, Ta shares edges with 6 Lu, and corners with 6 Ta (Ta–O–Ta 122°).", "The relaxed crystal is itself among the listed phases, one built by analogy with a form of Lu₂V₂O₇.", "No lower state came from starting with parallel or opposed spins.", "It has no gap, as the valence and conduction bands overlap, by at least 0.20 eV.", "With spin–orbit coupling it has no gap, as the valence and conduction bands overlap by at least 0.16 eV. Without it there is none, as they overlap by at least 0.20 eV. The two overlaps come from different k-points, so a change in them needn't all be the coupling's.", "Its bands, in r²SCAN, touch or overlap only slightly, and that functional can close a real gap."]}, "run_times": {"relaxation_and_ground_state": ["The learned potential PET-MAD, first guess at the structure, which DFT may not use (22 atoms): 15 s on 4 vCPUs (AMD EPYC).", "r²SCAN single point, 6 runs (22 atoms): from 9 s (4×4×4 k-mesh, light settings) to 26 s (4×4×4 k-mesh, spin-polarised, light settings) on 4 vCPUs (AMD EPYC), summing to 96 s.", "r²SCAN single point, 2 runs (44 atoms, 32 k-points, spin-polarised, light settings): 15 to 23 s each on 16 vCPUs (AMD EPYC).", "r²SCAN relaxation (22 atoms, 6×6×6 k-mesh, 5 steps): 10 s on 16 vCPUs (AMD EPYC).", "r²SCAN single point with band energies, 2 runs (22 atoms, 6×6×6 k-mesh): 11 s (bands at 47 k-points) and 15 s (bands at 109 k-points) on 16 vCPUs (AMD EPYC).", "r²SCAN single point with band energies, 2 runs (22 atoms, 6×6×6 k-mesh): 16 s (bands at 11 k-points) and 17 s (bands at 9 k-points) on 4 vCPUs (AMD EPYC).", "r²SCAN single point with density of states (22 atoms, 4×4×4 k-mesh, 8×8×8 k-mesh for the density of states): 16 s on 4 vCPUs (AMD EPYC).", "r²SCAN+SOC single point with density of states (22 atoms, 4×4×4 k-mesh, 8×8×8 k-mesh for the density of states): 22 s on 16 vCPUs (AMD EPYC).", "r²SCAN+SOC single point with band energies (22 atoms, 4×4×4 k-mesh, bands at 9 k-points): 18 s on 16 vCPUs (AMD EPYC).", "Together these used 41 vCPU-minutes."]}}